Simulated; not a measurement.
{"formula": "AgInGe2O6", "space_group": "C2/c", "property": "orbital make-up of the electronic states", "method": {"name": "r²SCAN, with Löwdin's projections of the states", "program": "our DFT code", "known_error": "In our tests on 61 crystals, our DFT code and VASP agreed within 0.05 eV on a centre and 1 point on a share nine times in ten, but another choice of orbitals often changes a share by 10 to 60% of itself, and typically moves a centre by 0.1 eV, or by 0.3 for an early metal's d and 0.7 for a metal's p."}, "notes": ["Our DFT code projects the states on free atoms' orbitals, made orthogonal by Löwdin's method, and our own script averages over energy, so counts and shares are approximate.", "A shell's centre is the mean energy of the middle 80% of its filled states, over all its element's atoms, and its marks are the means around their 10% and 90% points. Its count includes its share of the bonds, so a formally empty shell has one too.", "What a shell has below the lowest energy that is counted, as in the 2s bands of N, O and F, is left out, so its count can be short.", "Energies are from the valence-band top, and states are counted down to −12 eV, or −17 for In 5s and Ge 4s. A shell may have gaps between its marks, so its centre is a mean and needn't be a level. Weight in a distant band can pull a mark far out, and the centre too.", "The shares of the highest filled and the lowest empty state are means over any states that are degenerate with them. Those within 0.3 eV can differ, since a flatter band nearby can outweigh that state.", "These states are calculated without spin–orbit coupling, which would split In 5p.", "The remaining notes are on the crystal's structure and ground state.", "r²SCAN puts Cu's and Ag's filled d levels too high, so such a compound's gap is typically 0.8 to 1.5 eV too narrow, and can close."], "caution": "Some of these results are doubtful; see the notes after them.", "structure": {"cell": {"a": 10.137, "b": 10.049, "c": 5.18, "beta": 98.53}, "sites": [["Ag", "4e", 0, 0.0763, 0.25], ["In", "4e", 0, 0.7227, 0.25], ["Ge", "8f", 0.1988, 0.4085, 0.279], ["O", "8f", 0.109, 0.2827, 0.115], ["O", "8f", 0.1317, 0.119, 0.6652], ["O", "8f", 0.1484, 0.4395, 0.5965]], "relaxed_in": "r²SCAN", "starting_structure": "a calculated one from the Alexandria database"}, "values": {"filled_shells": {"Ag 4d": {"electrons_per_atom": 9.9, "centre_eV": -1.45, "lower_mark_eV": -3.5, "upper_mark_eV": -0.3}, "In 5s": {"electrons_per_atom": 0.5, "centre_eV": -6.68, "lower_mark_eV": -8.8, "upper_mark_eV": -4.0}, "In 5p": {"electrons_per_atom": 0.7, "centre_eV": -5.04, "lower_mark_eV": -6.9, "upper_mark_eV": -2.9}, "Ge 4s": {"electrons_per_atom": 0.6, "centre_eV": -8.8, "lower_mark_eV": -10.1, "upper_mark_eV": -6.2}, "Ge 4p": {"electrons_per_atom": 1.0, "centre_eV": -5.6, "lower_mark_eV": -7.6, "upper_mark_eV": -3.2}, "O 2p": {"electrons_per_atom": 5.0, "centre_eV": -4.0, "lower_mark_eV": -7.3, "upper_mark_eV": -1.8}}, "shares_within_0.3_eV_of_the_valence_band_top_percent": {"Ag 4d": 63, "O 2p": 33, "Ge 4p": 1, "the rest": 3}, "shares_within_0.3_eV_of_the_conduction_band_bottom_percent": {"Ge 4s": 22, "In 5s": 20, "O 2p": 10, "Ag 4d": 2, "In 5p": 1, "Ge 4p": 1, "the rest": 44}, "shares_of_the_highest_filled_state_percent": {"Ag 4d": 61, "O 2p": 33, "Ge 4p": 1, "the rest": 4}, "shares_of_the_lowest_empty_state_percent": {"Ge 4s": 22, "In 5s": 21, "O 2p": 6, "Ag 4d": 2, "the rest": 47}}, "ground_state": {"method": "r²SCAN", "program": "our DFT code", "energy_above_hull_meV_per_atom": 90, "magnetic_order": "none"}, "notes_on_the_results": {"notes": ["The rest of the states lies in shells that aren't named, such as most elements' outer s, or in no orbital, as between the atoms. At the conduction-band bottom it is so large that the named shells are a poor description. Most metals' empty p shells aren't projected on, so their neighbours' counts and shares take in part of that weight."]}, "run_times": {"this_property": ["Our DFT code, r²SCAN single point with density of states (20 atoms, 96 k-points, 704-point k-mesh for the density of states): 35 s on 16 vCPUs (AMD EPYC)."]}}